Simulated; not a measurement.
{"formula": "Tl4CePu3Se8", "space_group": "R-3m", "property": "relaxed structure and formation energy", "method": {"name": "r²SCAN+rVV10", "program": "dft", "known_error": "On compounds of Pa to Cm in our tests, with or without rVV10, it missed over 50 measured formation enthalpies by 0.07 to 0.08 eV per atom and 147 volumes by 2.2% on average."}, "notes": ["A learned potential took the relaxation's first steps, and DFT finished it. No distortion of lower symmetry was looked for, except any that an order of spins or orbitals brings, so the crystal may be unstable against one.", "The values with spin–orbit coupling rest on a further run, with no atom moved and the spins started along c. All the others leave it out. With Pa to Cm we haven't tested the coupling's effect on the formation energy against measurement, and it can differ much between functionals and between programs.", "The hull is built from a list of measured and predicted phases of these elements, in the same method. Most of those were relaxed by a learned potential and then loosely by DFT, which in a few left the potential's cell as it was.", "In our tests the cohesive energies of Th to Cm missed by up to 1 eV per atom.", "Without spin–orbit coupling, which lowers free atoms of Tl, Pb, Bi and Po, the cohesive energy is too high.", "The density takes Pu's mass number as 244.", "A label such as Tl1 counts that element's sites, in the structure's order.", "The formation energy is relative to hcp Tl, fcc Ce, distorted δ-Pu (not its usual form, antiferromagnetic in r²SCAN+rVV10, unlike the real metal) and trigonal Se.", "Our list of phases has no other structure of this formula, so none was compared.", "r²SCAN leaves the 4f electron of trivalent Ce at the Fermi level, which can make an insulator a metal. A partly filled 4f shell has several states in r²SCAN, and a calculation can end in one that is up to 0.1 eV per atom above the lowest.", "A partly filled 5f shell has several states in r²SCAN, and a calculation can end in one that is up to 0.1 eV per atom above the lowest, with another gap and another ranking of the magnetic orders.", "The moments on plutonium are the spins alone, without the orbital moment, which opposes the spin and is usually as large or larger. The real moments on plutonium, and their order, may be quite different, or they may vanish. With five 5f electrons plutonium's real moment is about 1 μB at most, and with six it is zero, so a larger spin here doesn't mean a larger real moment.", "Plutonium has no stable isotope, so this crystal is radioactive.", "r²SCAN+rVV10 can choose the wrong magnetic order, or give one to a crystal that really has none.", "The moment on Ce is the spin alone, without the orbital moment, which opposes the spin and is usually larger."], "caution": "Some of these results are doubtful; see the notes after them.", "values": {"formation_energy_eV_per_atom": -1.444, "energy_above_hull_meV_per_atom": 0, "cohesive_energy_eV_per_atom": 4.35, "band_gap_eV": 0.37, "density_g_per_cm3": 8.0, "volume_Å3_per_atom": 30.13, "magnetic_order": "antiferromagnetic", "kind_of_order_is_decided_in_this_method": true, "net_moment_μB_per_formula_unit": 0.0, "formation_energy_with_spin_orbit_eV_per_atom": -1.392, "band_gap_with_spin_orbit_eV": 0.42, "dimensions_of_bonding": 3, "is_polar": false, "nearest_neighbours_Å": {"Pu–Se": 2.93, "Ce–Se": 2.96, "Tl–Se": 3.29}, "neighbours": {"Tl1": "6 Se at 3.29 Å [TlSe₆ octahedron, angles 80 to 100°]", "Tl2": "6 Se (4 at 3.32 and 2 at 3.33 Å) [TlSe₆ octahedron, angles 80 to 100°]", "Ce": "6 Se at 2.96 Å [CeSe₆ octahedron, angles 86 to 94°]", "Pu": "6 Se at 2.93 Å [PuSe₆ octahedron, angles 86 to 94°]", "Se1": "3 Pu at 2.93 Å and 3 Tl at 3.33 Å", "Se2": "2 Pu at 2.93 Å, 1 Ce at 2.96 Å and 3 Tl (1 at 3.29 and 2 at 3.32 Å)"}, "lowest_mixture_of_other_formulas": [{"formula": "TlPuSe2", "space_group": "R-3m", "share_of_atoms": 0.75, "formation_energy_eV_per_atom": -1.394, "structure_is_from": "Alexandria"}, {"formula": "TlCeSe2", "space_group": "R-3m", "share_of_atoms": 0.25, "formation_energy_eV_per_atom": -1.577, "structure_is_by_analogy": true}], "energy_above_that_mixture_meV_per_atom": -5}, "structure": {"cell": {"a": 8.554, "c": 22.824}, "sites": [["Tl", "3a", 0, 0, 0], ["Tl", "9e", 0.5, 0, 0], ["Ce", "3b", 0, 0, 0.5], ["Pu", "9d", 0.5, 0, 0.5], ["Se", "6c", 0, 0, 0.2357], ["Se", "18h", 0.1652, 0.8348, 0.0966]], "relaxed_in": "r²SCAN+rVV10", "before_relaxation": {"source": "a calculated one from the Alexandria database", "space_group": "R-3m", "cell": {"a": 8.544, "c": 23.135}, "sites": [["Tl", "3a", 0, 0, 0], ["Tl", "9e", 0.5, 0, 0], ["Ce", "3b", 0, 0, 0.5], ["Pu", "9d", 0.5, 0, 0.5], ["Se", "6c", 0, 0, 0.2337], ["Se", "18h", 0.166, 0.834, 0.0984]]}}, "notes_on_the_results": {"notes": ["Through its 6 Se, Tl1 shares edges with 6 Tl and 6 Pu, and corners with 6 Ce. Through its 6 Se, Tl2 shares edges with 6 Tl, 2 Ce and 4 Pu, and corners with 6 Pu. Through its 6 Se, Ce shares edges with 6 Tl and 6 Pu, and corners with 6 Tl. Through its 6 Se, Pu shares edges with 6 Tl, 2 Ce and 4 Pu, and corners with 6 Tl.", "Whether the band gap is direct is left open, since the calculated cell, of 32 atoms, is nearly 8 copies of a smaller one, whose bands it folds together. r²SCAN puts the filled 5f levels of plutonium too high and the empty ones too low, so the real gap may be much wider than r²SCAN's.", "Spin–orbit coupling changes the gap by at most a third, and on average narrows the direct gaps by under a third of the least one, so the bands are taken not to be inverted by it. Its band edges weren't searched for again with spin–orbit coupling, so its gap with that may be too wide."]}, "run_times": {"relaxation_and_ground_state": ["The learned potential PET-OMat, first guess at the structure, which DFT may not use (16 atoms): 9 s on 4 vCPUs (Intel Xeon).", "r²SCAN+rVV10 single point, 4 runs (16 atoms, spin-polarised): from 2.2 min (32 k-points, light settings) to 15 min (25 k-points) on 4 vCPUs (Intel Xeon), summing to 39 min.", "r²SCAN+rVV10 single point, 7 runs (spin-polarised): from 86 s (32 atoms, 16 k-points, light settings) to 26 min (32 atoms, 49 k-points) on 16 vCPUs (Intel Xeon), summing to 41 min.", "r²SCAN+rVV10 single point (32 atoms, 242 k-points, spin-polarised): 37 min on 32 vCPUs (Intel Xeon).", "r²SCAN+rVV10 relaxation, 3 runs (spin-polarised): from 3.7 min (16 atoms, 108 k-points, 2 steps) to 8.1 min (16 atoms, 50 k-points, 8 steps) on 16 vCPUs (Intel Xeon), summing to 19 min.", "r²SCAN+rVV10 relaxation, 2 runs (32 atoms, spin-polarised, 6 steps): 39 min (49 k-points) and 2.0 h (242 k-points) on 32 vCPUs (Intel Xeon).", "r²SCAN+rVV10 single point with band energies, 3 runs (32 atoms, spin-polarised): from 7.3 min (16 k-points, bands at 8 k-points) to 8.4 min (49 k-points, bands at 40 k-points) on 16 vCPUs (Intel Xeon), summing to 24 min.", "r²SCAN+rVV10+SOC single point with band energies, with its SCF unconverged (32 atoms, 16 k-points, bands at 8 k-points): 31 min on 16 vCPUs (AMD EPYC).", "r²SCAN+rVV10+SOC single point with band energies (32 atoms, 16 k-points, bands at 8 k-points): 28 min on 16 vCPUs (Intel Xeon).", "Together these used 146 vCPU-hours."]}}